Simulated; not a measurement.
{"formula": "EuCuIn4", "space_group": "Cmcm", "property": "surface energy and work function", "of": {"face": "(0 0 1)", "termination": "half a plane of In, with In at 0.36 Å and EuCuIn at 1.84 Å beneath it as cut"}, "method": {"name": "r²SCAN on a slab", "program": "dft", "known_error": "In our r²SCAN tests on four faces of Fe and Ni, work functions were 0.25 to 1.0 eV too low, and Fe's mean surface energy matched measurement; other magnets' are untested."}, "notes": ["The slab was started in the crystal's magnetic order, and no other was tried at the face.", "The surface stress is rough: in our test on one face of a metal, it went from 0.8 to 1.9 N/m with the mesh and the thickness.", "The moments are sizes, for each element's outermost atoms, however deep those lie. Each is within a sphere whose radius is about 0.4 of its atom's shortest bond, so a change in that bond at the face changes the value by that alone.", "The cut leaves half of one plane on each side, and a face that ends in a whole plane can have very different values.", "The cut breaks 20.9 Eu–In (3.35 to 3.77 Å), 15.7 In–In (3.15 to 3.68 Å) and 5.2 Cu–In (2.65 Å) bonds per nm², for the two new faces together.", "The slab is bare and stoichiometric. A learned potential (PET-OMat) chose its cut and starting positions, from which r²SCAN relaxed it. A reconstruction may have been missed, and no other thickness was tried.", "The remaining notes are on the crystal's structure and ground state.", "r²SCAN puts Eu's filled 4f levels too high, which narrows the gap of a compound of divalent Eu or closes it, and its volume can be 5% too small.", "r²SCAN can choose the wrong magnetic order in a metal."], "values": {"surface_energy_J_per_m2": 0.86, "work_function_eV": 4.15, "tensile_surface_stress_averaged_over_directions_N_per_m": 0.9, "outer_atoms_move_out_from_slab_middle_A": {"In": -0.31}, "moment_within_spheres_of_topmost_atoms_μB": {"Eu": 6.91}, "their_moment_within_spheres_in_the_crystal_μB": {"Eu": 6.86}}, "structure": {"cell": {"a": 4.501, "b": 16.994, "c": 7.363}, "sites": [["Eu", "4c", 0, 0.3807, 0.25], ["Cu", "4c", 0, 0.7268, 0.25], ["In", "4a", 0, 0, 0], ["In", "4c", 0, 0.5721, 0.25], ["In", "8f", 0, 0.186, 0.0488]], "relaxed_in": "r²SCAN", "starting_structure": "a measured one from the Crystallography Open Database", "slab": {"atoms": 48, "thickness_A": 14.7, "surface_cell": {"a": 8.79, "b": 9.0, "gamma": 104.8}}}, "ground_state": {"method": "r²SCAN", "program": "dft", "energy_above_hull_meV_per_atom": 0, "magnetic_order": "antiferromagnetic"}, "notes_on_the_results": {"notes": ["Another cut of this face gives 0.86 J/m², as the mean of its two sides.", "Another cut of this face gives 0.85 J/m²."]}, "run_times": {"this_property": ["The learned potential PET-OMat, first guess at the structure, which DFT may not use (24 atoms): 10 s on 4 vCPUs (Intel Xeon).", "The learned potential PET-OMat, screening and relaxations of candidate slabs, 3 runs (at most 96 atoms): from 62 s (1 face) to 4.2 min (12 faces) on 16 vCPUs (Intel Xeon), summing to 6.3 min.", "r²SCAN relaxation in a fixed cell, 7 runs (spin-polarised, cell with vacuum): from 2.8 min (48 atoms, 20 k-points, 5 steps) to 8.0 min (48 atoms, 25 k-points, 5 steps) on 16 vCPUs, summing to 39 min.", "r²SCAN single point, 10 runs (spin-polarised): from 2.6 min (24 atoms, 392 k-points) to 9.2 min (48 atoms, 42 k-points, cell with vacuum) on 16 vCPUs, summing to 64 min.", "Together these used 29 vCPU-hours.", "These runs were for 7 cuts of its faces together."]}}